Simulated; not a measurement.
{"film": "organosilicate glass (SiCOH) with one methyl group to three Si", "guest": "Au", "charge": "+1", "method": "Plane-wave PAW DFT in our DFT code, at Γ, in fixed periodic cells with one added atom of the guest. Many starts were proposed by a learned potential, and r²SCAN found every structure here, with a cutoff of 330 eV, coarse grids and a held total spin. Energies are single points at those structures, with a free spin and the program's search for lower electronic states, in r²SCAN, r²SCAN+rVV10 and PBEsol at 570 eV, and in HSE06 and DD-PBE0 at 510 eV. (The cutoffs are smooth, and the program's warnings quote their upper ends, 10% higher.) Another method may prefer another site, spin or path than r²SCAN's. DD-PBE0 is PBE0 with 1/ε∞ of exact exchange, here 0.48. A full shell with a wide gap was tested for a magnetic state only in r²SCAN. There is no spin–orbit coupling, and no thermal or zero-point term. A cell's highest filled and lowest empty Kohn–Sham levels are given where they lie at the guest, shifted for its images, which can put them outside the gap.", "cells": "The film is modelled by 5 periodic cells, with no surface, which were chosen from 12 for a low energy and a wide gap. Each was built from chosen groups, with no dangling bond, by Wooten, Winer and Weaire's bond switching on our own rough springs, at a chosen 1.72 g/cm³, so its chemistry is assumed, and a deposited film has more defects. The learned potential PET-MAD-S 1.6 then relaxed each, with or without a brief anneal, and kept whichever of 60 or more local disturbances lowered it, and r²SCAN+rVV10 relaxed it to zero stress. This record uses 3 of them.", "check_against_measurements": "This film and charge haven't been checked. In the method's main check, which it missed, singly charged ions' barriers in SiO₂ and As₂Se₃ were about a quarter too low. Six looser comparisons were from 56% too low to 31% too high, and four disputed or doubtful measurements were missed by factors of 2 to 9.", "known_errors": "Cells' barriers scatter by a median 21% of their mean. A missed chain leaves a barrier too high, and a missed site too low. Searched twice as hard from another seed, 11 barriers under 2.8 eV moved by a mean of 7% (37% at worst). Higher ones are usually too high: 11 moved by a mean of 12% (39% at worst), mostly downwards. The RPA, at r²SCAN's structures, differed from 113 full shells' barriers by a mean of 4%, and VASP's r²SCAN from 14 barriers by 1%. In cells four times as large, 9 barriers at charge +1 moved by a mean of 1.4%, and 3 other saddles weren't found again. Real films have rarer and deeper traps, and other defects, than a few small cells do.", "film_alone": {"atoms_in_a_cell": {"Si": 30, "C": 10, "O": 55, "H": 30}, "density_g_per_cm3": 1.79, "r²SCAN_permittivity_at_Γ_as_a_median_of_three_cells": {"static": 3.27, "optical": 2.07}, "gap_at_Γ_eV": {"r²SCAN": 6.36, "r²SCAN+rVV10": 6.22, "PBEsol": 5.68, "HSE06": 7.25, "DD-PBE0": 10.12}}, "definitions": "A cell's barrier is the highest top on the lowest chain of hops found that takes the guest from its lowest site to a site at least 10 Å away, and counts from the lowest site. The search, in r²SCAN, pulled the guest from the low sites in many directions, ran elastic bands between some of them, converged the saddles that mattered, and relaxed to both sides of each. The other methods were run only at the first site and r²SCAN's one or two highest tops, so they can miss their own highest. It's that atom's own barrier, with no field and no other defect. The charge is the whole cell's, and the barrier has no correction for its images. The film's strain energy is that of its atoms as they stand, with the guest taken away, over the untouched film. Its lasting change compares the last site with the first, each emptied and relaxed. Two of the film's atoms count as bonded up to 0.33 Å over their covalent radii's sum, unless both are Si, Ge, B or P and they share two or more N, O or C neighbours. A bond is listed as broken or made only if their distance also changes by over 0.5 Å, and a metal's contacts with metals, Si or Ge aren't listed.", "this_charge's_mean_energy_over_the_stablest_at_mid-gap_eV": {"r²SCAN": 0.0, "HSE06": 0.0}, "mean_barrier_eV": {"r²SCAN": 1.14, "r²SCAN+rVV10": 1.16, "PBEsol": 1.17, "HSE06": 0.95, "DD-PBE0": 0.76}, "methods_spread_percent_of_r²SCAN's": 36, "methods_agree_on_the_cells'_order": false, "rates": {"about": "log₁₀ of the rate a second of such a move, from each method's mean barrier, with an assumed prefactor of 10¹³ a second, no field, and the film and the charge unchanged. An error of 0.2 eV is 1.5 powers of ten at 400 °C.", "100 °C": {"r²SCAN": -2.4, "r²SCAN+rVV10": -2.7, "PBEsol": -2.8, "HSE06": 0.2, "DD-PBE0": 2.7, "r²SCAN's_slowest_and_fastest_cells": [-4.8, -0.4]}, "400 °C": {"r²SCAN": 4.5, "r²SCAN+rVV10": 4.3, "PBEsol": 4.2, "HSE06": 5.9, "DD-PBE0": 7.3, "r²SCAN's_slowest_and_fastest_cells": [3.1, 5.6]}}, "by_cell": {"cell 1": {"search": "347 pulls and 16 bands met 147 sites and 35 converged saddles, in 11,587 force calls, of which the last 3,854 gained little or nothing.", "barrier_eV": {"r²SCAN": 1.11, "r²SCAN+rVV10": 1.11, "PBEsol": 1.27, "HSE06": 0.81, "DD-PBE0": 0.54}, "r²SCAN": {"lowest_site": {"film's_bonds_changed": {"broken": {"Si–C": 1}}, "neighbours_Å": "C 2.04, Si 2.30, O 2.41, O 2.46", "guest's_Bader_charge_e": -0.05, "cell's_moment_μB": 0, "highest_filled_level": {"over_the_film's_valence_edge_eV": -0.82, "share_on_the_guest": 0.39}, "lowest_empty_level": {"over_the_film's_valence_edge_eV": 3.73, "share_on_the_guest": 0.34}, "film's_strain_energy_eV": 4.25, "atoms_within_3.6_Å_of_the_guest_xyz": "C 0.46 -1.99 0.08; Si 2.25 0.33 0.34; O -2.15 -0.62 -0.89; O -0.91 2.23 0.46; H -0.41 -2.41 0.59; H 0.54 -2.32 -0.95; H 1.36 -2.20 0.65; O -2.25 -0.47 1.72; O -0.34 1.04 2.72; O 2.38 1.93 0.18; O 3.00 -0.52 -0.79; Si -3.16 -0.73 0.41; Si -0.49 2.51 2.06; O 2.79 -0.14 1.79; O 0.40 1.25 -3.15; Si -1.46 -0.07 3.09; O 1.54 -1.14 -2.92; Si -2.41 -0.62 -2.52; O -1.03 -0.96 -3.27"}, "highest_top": {"distance_from_the_lowest_site_Å": 4.5, "film's_bonds_changed_since_then": {"made": {"Si–C": 1}}, "neighbours_Å": "H 2.01, H 2.08, O 2.55, O 2.55", "guest's_Bader_charge_e": 0.54, "cell's_moment_μB": 0, "lowest_empty_level": {"over_the_film's_valence_edge_eV": 2.68, "share_on_the_guest": 0.49}, "film's_strain_energy_eV": 0.68, "atoms_within_3.6_Å_of_the_guest_xyz": "H 0.32 1.11 1.64; H -1.54 0.85 1.11; C -0.78 1.35 1.76; O 0.73 -2.33 -0.71; O 2.10 -0.30 -1.42; O -2.57 -0.89 -1.10; H -1.57 2.10 -1.34; Si 2.27 -1.78 -0.72; H -0.87 2.42 1.60; O 2.81 -1.66 0.79; O -0.13 -2.93 1.65; O -1.31 -1.01 2.98; Si -0.19 -3.43 0.14; O 2.37 2.27 -1.16"}, "hops": [{"top_eV": 1.0, "neighbours_at_the_top_Å": "O 2.27, O 2.36, O 2.50", "next_site_eV": 0.5, "neighbours_there_Å": "O 2.04, O 2.06", "guest_moves_Å": 2.4, "film's_largest_move_Å": 2.2, "lesser_sites_passed": 2}, {"top_eV": 1.11, "neighbours_at_the_top_Å": "H 2.01, H 2.08, O 2.55, O 2.55", "next_site_eV": 0.34, "neighbours_there_Å": "H 1.78, O 2.12", "guest_moves_Å": 3.9, "film's_largest_move_Å": 2.1, "lesser_sites_passed": 3}, {"top_eV": 0.92, "neighbours_at_the_top_Å": "H 2.02, O 2.21, O 2.48", "next_site_eV": 0.69, "neighbours_there_Å": "O 2.14, O 2.16", "guest_moves_Å": 3.0, "film's_largest_move_Å": 1.1, "lesser_sites_passed": 1}, {"top_eV": 1.07, "neighbours_at_the_top_Å": "O 2.27, O 2.54", "next_site_eV": 0.87, "neighbours_there_Å": "O 2.27, O 2.29", "guest_moves_Å": 2.4, "film's_largest_move_Å": 0.6, "lesser_sites_passed": 1}, {"top_eV": 1.06, "neighbours_at_the_top_Å": "O 2.26", "next_site_eV": 0.8, "neighbours_there_Å": "O 2.16, O 2.20", "guest_moves_Å": 1.2, "film's_largest_move_Å": 0.6}, {"top_eV": 1.02, "neighbours_at_the_top_Å": "O 2.36, O 2.58", "next_site_eV": 0.89, "neighbours_there_Å": "O 2.33, O 2.34", "guest_moves_Å": 1.0, "film's_largest_move_Å": 0.7}], "film's_bonds_changed_at_the_end": {"made": {"Si–C": 1}}, "lasting_change_in_the_film_eV": 0.0}}, "cell 2": {"search": "193 pulls and 11 bands met 69 sites and 16 converged saddles, in 5,390 force calls, of which the last 3,949 gained little or nothing.", "barrier_eV": {"r²SCAN": 0.99, "r²SCAN+rVV10": 1.06, "PBEsol": 0.93, "HSE06": 0.85, "DD-PBE0": 0.84}, "r²SCAN": {"lowest_site": {"film's_bonds_changed": "none", "neighbours_Å": "O 2.05, O 2.05", "guest's_Bader_charge_e": 0.55, "cell's_moment_μB": 0, "highest_filled_level": {"over_the_film's_valence_edge_eV": -0.59, "share_on_the_guest": 0.7}, "lowest_empty_level": {"over_the_film's_valence_edge_eV": 4.25, "share_on_the_guest": 0.43}, "film's_strain_energy_eV": 0.76, "atoms_within_3.6_Å_of_the_guest_xyz": "O 0.76 -0.44 -1.85; O -0.74 0.52 1.84; Si -1.23 2.14 1.73; Si 1.56 -1.93 -1.74; H 2.55 -1.72 0.53; Si 0.23 0.53 -3.12; O 0.05 2.95 1.19; O -0.01 2.00 -2.50; Si -0.79 -0.60 3.11; O 0.33 -2.93 -1.45; O -2.63 -2.07 0.21; O -2.45 2.22 0.73; O 2.52 0.46 2.32; C 2.87 -1.99 -0.48; O -1.54 -1.90 2.60"}, "highest_top": {"distance_from_the_lowest_site_Å": 8.6, "film's_bonds_changed_since_then": "none", "neighbours_Å": "O 2.21, H 2.24", "guest's_Bader_charge_e": 0.53, "cell's_moment_μB": 0, "lowest_empty_level": {"over_the_film's_valence_edge_eV": 2.29, "share_on_the_guest": 0.48}, "film's_strain_energy_eV": 0.54, "atoms_within_3.6_Å_of_the_guest_xyz": "O -1.97 -0.75 -0.65; H 2.10 -0.75 0.10; H 1.64 1.45 1.13; H 0.46 2.42 0.11; H 2.17 0.63 -1.12; C 0.96 2.31 1.08; C 2.59 -0.33 -0.81; H -0.43 1.60 -2.31; H 0.23 2.28 1.88; H -0.22 -0.01 -3.05; C -0.93 0.80 -2.85; H 2.47 -1.05 -1.62; Si -2.43 0.17 -1.98; Si -2.88 -1.56 0.52; O -2.98 -0.53 1.74; H 2.02 -1.32 2.55; O -1.95 -2.84 0.80; H 0.39 -1.78 3.07"}, "hops": [{"top_eV": 0.62, "neighbours_at_the_top_Å": "O 2.15, O 2.36, O 2.52", "next_site_eV": 0.17, "neighbours_there_Å": "O 2.06, O 2.07", "guest_moves_Å": 2.5, "film's_largest_move_Å": 2.0, "lesser_sites_passed": 2}, {"top_eV": 0.5, "neighbours_at_the_top_Å": "O 2.17, O 2.38, O 2.42", "next_site_eV": 0.22, "neighbours_there_Å": "O 2.09, O 2.10", "guest_moves_Å": 1.9, "film's_largest_move_Å": 0.5, "lesser_sites_passed": 1}, {"top_eV": 0.74, "neighbours_at_the_top_Å": "H 1.96, O 2.15, O 2.49", "next_site_eV": 0.45, "neighbours_there_Å": "H 1.73, O 2.10", "guest_moves_Å": 1.5, "film's_largest_move_Å": 0.5}, {"top_eV": 0.97, "neighbours_at_the_top_Å": "H 1.91, O 2.35", "next_site_eV": 0.55, "neighbours_there_Å": "H 2.06, O 2.16", "guest_moves_Å": 2.2, "film's_largest_move_Å": 1.2}, {"top_eV": 0.99, "neighbours_at_the_top_Å": "O 2.21, H 2.24", "next_site_eV": 0.52, "neighbours_there_Å": "H 2.06, O 2.18", "guest_moves_Å": 2.0, "film's_largest_move_Å": 0.6}, {"top_eV": 0.69, "top_is": "the highest point of a pull or a band, as no saddle converged", "neighbours_at_the_top_Å": "H 1.88, O 2.28", "next_site_eV": 0.58, "neighbours_there_Å": "H 1.86, O 2.17", "guest_moves_Å": 1.4, "film's_largest_move_Å": 0.9}], "film's_bonds_changed_at_the_end": "none", "lasting_change_in_the_film_eV": 0.0}}, "cell 3": {"search": "269 pulls and 8 bands met 142 sites and 32 converged saddles, in 9,997 force calls, of which the last 3,816 gained little or nothing.", "barrier_eV": {"r²SCAN": 1.32, "r²SCAN+rVV10": 1.29, "PBEsol": 1.32, "HSE06": 1.18, "DD-PBE0": 0.9}, "r²SCAN": {"lowest_site": {"film's_bonds_changed": {"broken": {"Si–C": 1}}, "neighbours_Å": "C 2.02, O 2.24, Si 2.37", "guest's_Bader_charge_e": -0.01, "cell's_moment_μB": 0, "lowest_empty_level": {"over_the_film's_valence_edge_eV": 3.32, "share_on_the_guest": 0.35}, "film's_strain_energy_eV": 4.11, "atoms_within_3.6_Å_of_the_guest_xyz": "C -1.73 0.99 -0.34; O 1.95 -1.08 -0.11; Si -1.05 -0.73 1.99; H -1.68 1.17 -1.42; H -1.71 1.93 0.21; H -2.61 0.41 -0.11; Si 1.59 -2.70 -0.20; O 0.47 -2.82 -1.35; O -2.15 -1.79 1.52; O 0.09 -1.45 2.87; O -1.59 0.57 2.75; H 1.16 2.19 2.10; O 3.00 1.31 -0.30; Si 3.35 -0.19 0.24; H -0.48 2.85 2.00; O 0.98 -3.20 1.18; H 0.75 3.37 0.84"}, "highest_top": {"distance_from_the_lowest_site_Å": 7.8, "film's_bonds_changed_since_then": {"made": {"Si–C": 1}}, "neighbours_Å": "O 2.09, C 2.36, O 2.48", "guest's_Bader_charge_e": 0.53, "cell's_moment_μB": 0, "highest_filled_level": {"over_the_film's_valence_edge_eV": -0.51, "share_on_the_guest": 0.6}, "lowest_empty_level": {"over_the_film's_valence_edge_eV": 3.22, "share_on_the_guest": 0.46}, "film's_strain_energy_eV": 0.91, "atoms_within_3.6_Å_of_the_guest_xyz": "O 1.85 0.12 0.97; C -1.00 -1.73 -1.26; H -0.29 -1.39 -2.01; H -0.52 -2.37 -0.51; O -2.40 0.64 0.10; Si -2.56 -0.77 -0.75; H 0.01 2.16 -1.96; O 0.50 -1.37 2.54; Si 2.02 -1.14 2.09; Si 3.15 0.85 0.19; H -1.62 -2.45 -1.82; O 3.37 -0.03 -1.14; O -2.12 0.94 2.71; H -0.44 3.50 0.53"}, "hops": [{"top_eV": 1.31, "neighbours_at_the_top_Å": "H 2.16, C 2.20, H 2.20, O 2.23, Si 2.58", "next_site_eV": 0.7, "neighbours_there_Å": "H 1.75, O 2.12, H 2.25", "guest_moves_Å": 3.1, "film's_largest_move_Å": 2.4, "lesser_sites_passed": 3}, {"top_eV": 1.06, "neighbours_at_the_top_Å": "H 1.99, O 2.24, O 2.51", "next_site_eV": 0.62, "neighbours_there_Å": "O 2.09, O 2.13", "guest_moves_Å": 3.0, "film's_largest_move_Å": 1.0, "lesser_sites_passed": 1}, {"top_eV": 1.21, "neighbours_at_the_top_Å": "H 1.86, O 2.27, O 2.60", "next_site_eV": 0.62, "neighbours_there_Å": "O 2.05, O 2.10", "guest_moves_Å": 3.3, "film's_largest_move_Å": 1.1, "lesser_sites_passed": 1}, {"top_eV": 1.32, "neighbours_at_the_top_Å": "O 2.09, C 2.36, O 2.48", "next_site_eV": 0.34, "neighbours_there_Å": "C 2.04, O 2.24, Si 2.36", "guest_moves_Å": 2.0, "film's_largest_move_Å": 1.6}, {"top_eV": 1.16, "neighbours_at_the_top_Å": "H 1.83, O 2.26, O 2.40", "next_site_eV": 0.67, "neighbours_there_Å": "H 1.95, O 2.10", "guest_moves_Å": 1.7, "film's_largest_move_Å": 2.9, "lesser_sites_passed": 3}, {"top_eV": 1.12, "top_is": "the highest point of a pull or a band, as no saddle converged", "neighbours_at_the_top_Å": "H 1.99, H 2.17, O 2.37", "next_site_eV": 0.87, "neighbours_there_Å": "H 1.75, O 2.14", "guest_moves_Å": 2.3, "film's_largest_move_Å": 0.9, "lesser_sites_passed": 1}], "film's_bonds_changed_at_the_end": {"made": {"Si–C": 1}}, "lasting_change_in_the_film_eV": 0.0}}}, "run_times": ["further relaxations at one charge, in r²SCAN at the searches' cutoff, in our DFT code, 3 runs (126 atoms): 65 to 75 s each on one H100.", "a stretch of the search for hops, in r²SCAN at the searches' cutoff, in our DFT code, 3 runs (126 atoms): 664 to 1,379 s each on one H100.", "single points in r²SCAN, with the search for lower states, in our DFT code, 9 runs (125 to 126 atoms): 142 to 520 s each on 8 vCPUs (AMD EPYC 9755).", "single points in r²SCAN, then r²SCAN+rVV10, then PBEsol, with the search for lower states, in our DFT code, 9 runs (126 atoms): 122 to 162 s each on 8 vCPUs (AMD EPYC 9755).", "single points in HSE06, then DD-PBE0, with the search for lower states, in our DFT code, 9 runs (126 atoms): 16 to 23 s each on one H100.", "relaxations of the film with the guest taken out, in r²SCAN at the searches' cutoff, in our DFT code, 3 runs (125 atoms): 203 to 251 s each on 4 vCPUs (AMD EPYC 9755).", "bands that could complete a lower chain, in r²SCAN at the searches' cutoff, in our DFT code (126 atoms): 34 s on one H100."]}